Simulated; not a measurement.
{"step": "H2* → 2 H*", "covered_by": "cymene*, 1 in the cell, or 0.6 a nm²", "abbreviations": {"cymene": "p-cymene, C10H14"}, "face": "Ru(0001)", "about": "Part of a network of reactions for the thermal atomic layer deposition of Ru on itself. The slab was cut from the crystal at rev-vdW-DF2's lattice (a = 2.711, c = 4.276 Å), and is 6.4 Å thick, with its lowest 50% of atoms held. In rev-vdW-DF2's tests of this slab with Cl, CO and an adatom, a finer k-mesh than the energies' moved an energy of adsorption by up to 0.01 eV (0.5%), a wider cell (where the site was the same) by 0.01 eV (0.6%), and more held layers by 0.07 eV (3.3%), where the percentages are of those energies' mean size.", "method": "Plane-wave PAW DFT in our DFT code. rev-vdW-DF2 made the structures and vibrations, from starts that learned potentials proposed, and r²SCAN+rVV10, optB88-vdW and RPBE are single points on those structures. optB88-vdW is close kin to rev-vdW-DF2, so their agreement shows little. RPBE has no dispersion, so it binds large fragments too weakly, to the slab and to each other. A star marks what is adsorbed. Energies are electronic, with no zero-point energy unless they say so. PET-MAD ran with D3 dispersion. The slab is Ru100, with its lowest 50 atoms held, in a cell of 1.59 nm² by 25 Å, with a dipole correction. Its k-mesh is 2×2 shifted for structures and 3×3 shifted for energies, which are extrapolated from a Gaussian smearing of 0.2 eV. Each energy had a search for lower electronic states. rev-vdW-DF2's also tested for a magnet, and the other methods have spin only where it found one. In a bond or a structure the slab's atoms are marked (s) and the layer's (l), and z is from the slab's highest atom under the layer alone. Atoms count as bonded within 1.22 times the sum of their covalent radii plus 0.1 Å, and hollows of different stacking aren't told apart. Wavenumbers are with the slab held still, so by the reduced mass the stretch of a bond to one of its atoms is too low, by up to about half where that atom is much the lighter. The layer is held still too, so the stretch of a heavy atom's bond to one of its light atoms can be several times too low. The layer's copies are spectators, and whatever the equation names is added to them. Every structure has that same count, which stay whole on the slab but are arranged anew, and its energy is taken against the layer alone, as its own search arranged it, which needn't be the lowest way. What is added can squeeze the spectators into the rest of a small cell, which can cost more than on a wide face at this coverage. Only a metal atom that is added, bare or in a complex, may bond to spectators, and not if one of its ligands is their like. Any other bond to one counts as another species, and so as another step. Whether such a layer would form, or last at a process's temperature, isn't tested here. Each reactant and product is at its lowest found, in a cell of its own with the whole layer. But H2* was sought by landing the free molecule, so a lower form may lie behind a barrier. A path may pass through such a form, and the values still count from the given one.", "the_layer_alone_in_rev-vdW-DF2": {"copies_by_their_bonds": {"C to 1 Ru (×5); H to 1 Ru": 1}}, "search": "The learned potential PET-MAD began 18 scans and 40 guesses with the bonds half made, tried tops in 64 further arrangements of the spectators, and refined the lowest. DFT tried 3 of its lowest paths, and a lower one may exist. Moves between sites, of the spectators too, are taken to be faster than the step.", "known_errors": ["Against 15 barriers of small molecules on Ru, Rh, Ir and NiAl, derived from measurements (three are those of functionals that match molecular beams, one of them RPBE), the mean absolute error was 0.41 eV (46% of the mean size) in rev-vdW-DF2, 0.50 (55%) in r²SCAN+rVV10, 0.35 (39%) in optB88-vdW and 0.16 (18%) in RPBE. On average rev-vdW-DF2 put the 7 from the gas 0.56 eV (77%) too low, the 5 splittings on the surface 0.29 eV (31%) too low and the 3 recombinations 0.28 eV (22%) too high. In rev-vdW-DF2, 29 differences between them of over 0.2 eV (0.87 on average) were 58% off, and 86% had the right sign. So rev-vdW-DF2 missed our pass mark (0.2 eV and 25%, with differences under 50% off and 85% right in sign). RPBE met it. Trends between faces are barely tested. No measured case had a halogen, a precursor or a large ligand, or was on Mo or a silicide.", "That check is of clean faces. Among spectators only two values were checked, water's binding among O on Ru and CO's barrier to burning among O on Rh (with 0.44 of a layer, against the measured 0.5), and the mean absolute error was 0.18 eV (20% of the mean size) in rev-vdW-DF2, 0.33 (37%) in r²SCAN+rVV10, 0.18 (21%) in optB88-vdW and 0.27 (30%) in RPBE. These are too few for a pass.", "A lower arrangement may exist. A fragment that is no step's reactant has seldom had such a start.", "Of 161 random states and tops on covered faces, a search twice as long from another seed found one lower by over 0.1 eV for 29 (18%), by 1.12 eV at most, and only a higher one for 25. It found one for 1 of the 2 that had none.", "In 14 random cases with no spin in the narrower cells, VASP's r²SCAN+rVV10 gave the saddles' heights over their two ends within 0.008 eV of this program's on average (1.0% of their mean size), and 0.04 eV at worst."], "outcome": "The top is a saddle that was converged on DFT's forces, with a negative curvature along its mode. DFT relaxations from its two sides gave the structures before and after it. Those could stop at 0.05 eV/Å, so either may be a shelf and no true minimum.", "top_above_the_reactants_eV": {"covered": {"rev-vdW-DF2": 0.01, "r²SCAN+rVV10": -0.01, "optB88-vdW": 0.03, "RPBE": 0.03, "range": "0.04 eV, of values near zero (0.04 eV without RPBE)"}, "clean": {"rev-vdW-DF2": 0.04, "r²SCAN+rVV10": 0.02, "optB88-vdW": 0.05, "RPBE": 0.04}}, "top_above_the_free_molecule_eV": {"covered": {"rev-vdW-DF2": -0.47, "r²SCAN+rVV10": -0.65, "optB88-vdW": -0.38, "RPBE": -0.21, "range": "0.44 eV, 103% of their mean size (0.27 eV without RPBE)", "signs": "agree"}, "clean": {"rev-vdW-DF2": -0.49, "r²SCAN+rVV10": -0.67, "optB88-vdW": -0.39, "RPBE": -0.25}}, "top_above_the_products_eV": {"covered": {"rev-vdW-DF2": 0.65, "r²SCAN+rVV10": 0.66, "optB88-vdW": 0.63, "RPBE": 0.6, "range": "0.06 eV, 9% of their mean size (0.03 eV without RPBE)"}, "clean": {"rev-vdW-DF2": 0.75, "r²SCAN+rVV10": 0.79, "optB88-vdW": 0.72, "RPBE": 0.7}}, "reaction_energy_eV": {"covered": {"rev-vdW-DF2": -0.64, "r²SCAN+rVV10": -0.67, "optB88-vdW": -0.61, "RPBE": -0.57, "range": "0.10 eV, 16% of their mean size (0.06 eV without RPBE)", "signs": "agree"}, "clean": {"rev-vdW-DF2": -0.71, "r²SCAN+rVV10": -0.77, "optB88-vdW": -0.67, "RPBE": -0.66}}, "rise_of_the_top_from_the_clean_face_eV": {"rev-vdW-DF2": 0.02, "r²SCAN+rVV10": 0.02, "optB88-vdW": 0.01, "RPBE": 0.04, "range": "0.03 eV, of values near zero (0.01 eV without RPBE)", "signs": "too near zero to tell"}, "rates": {"about": "By transition-state theory, at kT/h over the highest in free energy of the top and the two sides, with no tunnelling, diffusion or count of equivalent paths. Where two fragments meet, a constant is per site, and is to be multiplied by both coverages. The adsorbate's atoms vibrate harmonically on a rigid slab, with imaginary modes and those under 50 cm⁻¹ raised to that, which understates the entropy of what is loosely bound. They leave out the layer's own vibrations and the entropy of its arrangements.", "°C": [200, 300, 400], "forward": "In every method its free energy only falls, so it's at the theory's ceiling of kT/h, about 1e13 per s.", "backward": {"rev-vdW-DF2_zero_point_change_to_the_top_eV": -0.04, "rev-vdW-DF2_prefactor_over_the_top_at_300_°C_per_s": "8.7e+13", "log10_rate_constant_per_s": {"rev-vdW-DF2": [6.5, 7.9, 8.9], "r²SCAN+rVV10": [6.1, 7.6, 8.6], "optB88-vdW": [6.9, 8.2, 9.1], "RPBE": [7.2, 8.5, 9.4], "range": [1.1, 0.9, 0.8], "range_without_RPBE": [0.8, 0.6, 0.5]}}, "from_the_gas": {"about": "Of an ideal gas that is trapped at every collision, and then either leaves or takes this step, on 15 sites a nm². It assumes a free way to where the path begins, which may be a ready hole in the layer, so the real chance may be orders of magnitude lower.", "collisions_per_site_and_s_at_10_Pa": [57000.0, 52000.0, 48000.0], "log10_chance_per_collision_if_the_way_in_is_free": {"rev-vdW-DF2": [0.0, 0.0, 0.0], "r²SCAN+rVV10": [0.0, 0.0, 0.0], "optB88-vdW": [0.0, 0.0, 0.0], "RPBE": [-0.1, -0.1, -0.1], "range": [0.1, 0.1, 0.1], "range_without_RPBE": [0.0, 0.0, 0.0]}}}, "in_rev-vdW-DF2": {"apart": {"H2*": "H to 1 Ru (×2)", "H*": "H to 3 Ru"}, "along_the_path": {"before": {"eV_against_the_top_on_the_structures_mesh": -0.02, "parting_H1–H2_Å": 0.94, "bonded": "H to 1 Ru (×2)"}, "top": {"eV_against_the_top_on_the_structures_mesh": 0.0, "parting_H1–H2_Å": 1.15, "bonded": "H to 1 Ru (×2)"}, "after": {"eV_against_the_top_on_the_structures_mesh": -0.71, "parting_H1–H2_Å": 3.15, "bonded": "H to 3 Ru (×2)"}}, "at_the_top": {"bonds_to_the_slab_Å": {"H1–Ru(s)": [1.66], "H2–Ru(s)": [1.66]}, "bader_charge_e": -0.13, "bader_charges_e": {"H1": -0.07, "H2": -0.06}, "work_function_eV": {"the_layer_alone": 4.25, "with_it": 4.19}, "wavenumbers_cm-1": "711i 136 193 298 1834 1901", "to_the_nearest_spectators_Å": ["H1–H(l) 2.94"], "structure_Å": "H1 0.00 0.00 1.63; H2 -0.23 -1.12 1.55; Ru(s) -0.17 -0.43 0.03; H(l) -2.14 1.76 2.61"}}, "notes": ["Some of the clean face's values are from a cell of another width."], "doubts": ["The barrier to getting through the layer from the gas has no estimate here, and may be what limits this step.", "Some of these results are doubtful; see the notes after them."], "notes_on_the_results": {"doubts": ["On PET-MAD 9 of 40 starts of H2* on the clean face broke up, so it may split as it lands. Its state is only the lowest that stayed whole."]}, "run_times": ["a search for a fragment's layers with the learned potential PET-MAD (244 atoms): 3,726 s on 16 vCPUs (AMD EPYC).", "anneals by molecular dynamics, and relaxations with a learned potential, and not DFT (124 atoms): 136 s on one shared H100.", "relaxations with a learned potential, and not DFT (124 atoms): 2 s on one shared H100.", "rev-vdW-DF2 relaxation of a slab in our DFT code, 5 runs (124 atoms): 252 to 509 s each on 16 vCPUs (AMD EPYC).", "a run of our DFT code that needed more memory (124 atoms): 637 s on 16 vCPUs (AMD EPYC).", "rev-vdW-DF2 single point on a slab in our DFT code, with a search for lower electronic states (124 atoms): 344 s on 32 vCPUs (AMD EPYC).", "a search for a fragment's poses with the learned potential PET-MAD (102 atoms): 235 s on 16 vCPUs (AMD EPYC).", "a search for a step's saddles with the learned potential PET-MAD, 2 runs (102 to 126 atoms): 951 to 1,645 s each on 16 vCPUs (AMD EPYC).", "a search for a fragment's poses among spectators with the learned potential PET-MAD (126 atoms): 898 s on 16 vCPUs (AMD EPYC).", "rev-vdW-DF2 search for a saddle and its ends in our DFT code, with the learned potential PET-MAD choosing the steps (126 atoms): 3,444 s on 16 vCPUs (AMD EPYC).", "r²SCAN+rVV10 single point on a slab in our DFT code, with a search for lower electronic states, 2 runs (124 to 126 atoms): 345 to 502 s each on 16 vCPUs (AMD EPYC, Intel Xeon).", "optB88-vdW single point on a slab in our DFT code, with a search for lower electronic states, 2 runs (124 to 126 atoms): 95 to 135 s each on 16 vCPUs (AMD EPYC).", "RPBE single point on a slab in our DFT code, with a search for lower electronic states, 2 runs (124 to 126 atoms): 77 to 125 s each on 16 vCPUs (AMD EPYC).", "rev-vdW-DF2 single point on a slab in our DFT code, with a search for lower electronic states, 2 runs (124 to 126 atoms): 85 to 929 s each on 16 vCPUs (AMD EPYC).", "rev-vdW-DF2 force constants of an adsorbate by finite differences in our DFT code (126 atoms): 435 s on 16 vCPUs (Intel Xeon)."]}